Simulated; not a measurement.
{"formula": "CrFeCoGe", "space_group": "Imm2", "property": "magnetocrystalline anisotropy and orbital moments", "method": {"name": "r²SCAN with spin–orbit coupling, in the projected form, by second variation, summed by tetrahedra", "program": "dft", "known_error": "On 20 ferromagnetic metals in our tests, given their measured structures and orders, it had the measured easy direction for 16 and the anisotropy constant within a factor of two for 10, but another order can reverse its sign. r²SCAN has no unique form for spins that can tilt. On 60 random magnets with small cells, in the DFT code but with smearing, older PAW data and coarser k-meshes, the spin–orbit part in its multicollinear form, which we trust less, differed from the projected form's by a median of 21%, and had the other sign for 6. In the projected form, second variation came within 10% of self-consistent runs for 56 of the 58 of those that had both."}, "notes": ["The remaining notes are on the crystal's structure and ground state.", "r²SCAN puts the magnetic metals Cr, Fe and Co too low in energy beside many of their compounds, so one that has been made can seem unstable, most of all where that element is among its competing phases.", "r²SCAN can give a metal moments that are too large, or that the real one lacks, and can choose the wrong order."], "caution": "The crystal's structure or ground state is in some doubt; see the notes after the results.", "structure": {"cell": {"a": 3.927, "b": 3.932, "c": 6.11}, "sites": [["Cr", "2a", 0, 0, 0], ["Fe", "2b", 0, 0.5, 0.2629], ["Co", "2b", 0, 0.5, 0.7515], ["Ge", "2a", 0, 0, 0.5062]], "relaxed_in": "r²SCAN", "starting_structure": "a calculated one from the Materials Cloud three-dimensional crystals database, as copied in the data set Massive Atomic Diversity"}, "values": {"anisotropy_constant_MJ_per_m3": 1.01, "anisotropy_energy_meV_per_magnetic_atom": 0.099, "easy_axis": "a", "hard_axis": "b", "direction_is_clear_of_the_k_point_error": true, "orbital_moments_μB": {"spins along a": {"Cr": -0.005, "Fe": 0.033, "Co": 0.045}, "spins along c": {"Cr": -0.008, "Fe": 0.037, "Co": 0.05}}}, "ground_state": {"method": "r²SCAN", "program": "dft", "energy_above_hull_meV_per_atom": 166, "magnetic_order": "antiferromagnetic", "kind_of_order_is_decided_in_this_method": false}, "notes_on_the_results": {"notes": ["In the calculated order, spins are opposed in all of the Cr–Fe pairs at 2.44 Å and in half of the Co–Cr pairs at 2.49 Å. The real crystal's pattern can be another.", "Spin–orbit coupling is added to the collinear state by second variation. In r²SCAN the spin moments within atomic spheres are Cr ±2.33, Fe ±1.61, Co ±1.18, Ge ±0.04 μB. The magnetic atoms are taken to be those of Cr, Fe and Co.", "The easiest direction is a. Spins along c cost 0.099 meV per magnetic atom more, and along b, the hardest, 0.183. The barrier between the first two is K = 1.01 MJ/m³, to within about 0.01 from the k-points and how they are summed.", "In meV per magnetic atom, the energy along c less that along a is made of +0.128 from spin–orbit coupling in second variation with smearing, −0.001 from removing the smearing and −0.028 from the dipolar fields between the atoms (without a sample's shape). Half the change in each element's spin–orbit energy is Cr +0.011, Fe +0.078, Co +0.035, Ge +0.002. That splits what two elements cause together equally between them, and would add up to the first part if second order were exact.", "Orbital moments are means over a site's atoms, projected on orthogonalised (Löwdin) atomic orbitals, in second variation, and positive where parallel to the atom's spin.", "The dipolar part is summed over the spin density of the run without spin–orbit coupling. It leaves out each atom's field on itself, taking an atom to be all the points that lie nearest to it. With touching spheres as the atoms, it would be −0.027 meV per magnetic atom, in place of −0.028.", "In its projected form, r²SCAN sees the spin density only along the direction that is being tested, so a tilt of the spins away from that direction has no exchange field.", "The finest k-mesh has 3,456 points. The directions' energies are summed on it by tetrahedra, which have no smearing but converge more slowly with the k-mesh. The density, the spin and orbital moments and the elements' shares have a Gaussian smearing of 0.1 eV. The PAW data and the cutoff, of 561 eV, are the defaults of the DFT code.", "The anisotropy is for 0 K, and includes the dipolar energy. We haven't tested the orbital moments against measurements. The anisotropy belongs to the distorted crystal, and can be quite different in space group F-43m, with which the relaxation began.", "The remaining notes are on the crystal's structure and ground state.", "The crystal's relaxation began in space group F-43m with 4 atoms in the primitive cell, and didn't keep that symmetry.", "Against the structure on which the magnetic orders were first compared, the lowest one's relaxation strains the crystal by up to 7.4% and shifts atoms by up to 0.04 Å."]}, "run_times": {"this_property": ["r²SCAN single point (8 atoms, 432 k-points, spin-polarised): 41 s on 4 vCPUs (Intel Xeon).", "NumPy and SciPy, dipolar sum over the spin density: 3 s on 4 vCPUs (Intel Xeon).", "r²SCAN single point with force-theorem magnetic anisotropy, continued from the converged state (8 atoms, 432 k-points, 3,456-point k-mesh for the non-self-consistent bands, spin-polarised): 13 min on 4 vCPUs (Intel Xeon).", "Together these used 55 vCPU-minutes."]}}